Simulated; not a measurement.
{"property": "adsorption energy", "adsorbate": "VO(OiPr)3", "adsorbate_name": "triisopropoxooxovanadium", "adsorbate_formula": "C9H21O4V", "surface": "bare Cu(111)", "series": ["Adsorption of compounds of V on bare Cu(111), changing the ligands", "Adsorption of VO(OiPr)3 on the metals, nitrides and oxides that meet in selective deposition, changing the surface"], "definition": "The energy of the slab with one adsorbate, less those of the relaxed clean slab and the free adsorbate, so that a negative one means binding. It has no zero-point, thermal or spin–orbit term.", "method": "Plane-wave PAW DFT, with a dipole correction and Gaussian smearing of 0.2 eV, extrapolated to none. r²SCAN+rVV10 relaxed the slabs at a cutoff of 570 eV with a shifted 2×2 mesh, and their energies are single points with a shifted 3×3 mesh. rev-vdW-DF2 and vdW-DF2 each relaxed the lowest structure and its references again, with no search of its own (so a looser form may be lower in it) and with the slab scaled to its own lattice, at 510 eV (570 for vdW-DF2). The free adsorbate is in a box, at Γ with 0.01 eV of smearing, relaxed from a conformer that the learned potential OrbMol chose. The DFT code's cutoffs are the middle of a smooth edge, and its single points have its search for lower electronic states. The slab's runs have no spin, and that with the adsorbate was tested for a magnetic state.", "slab": "The slab was cut from the bulk crystal, with 4 atomic layers. The lowest 2 are held at the bulk's places. Its pattern was then repeated in a wider cell. Its cell has 108 Cu, and one adsorbate on one side, which is 0.67 per nm².", "search": "The learned potential PET-MAD with D3 and another learned potential proposed poses from 240 starts and 48 further moves. DFT took a few steps in 10 trials, and went on to relax 4. The search was for the whole molecule, and didn't look for its reactions, whose products may lie much lower. Starts were put in contact, so a barrier may lie between the gas and a structure here.", "known_errors": "Against 16 measured energies of NH₃ and small organic molecules on Cu, Ag, Au and Pt, r²SCAN+rVV10 failed our check. It missed them by 0.22 eV on average (31% of their mean), always binding too strongly, and changes between like cases by 0.22 eV (42%). The other methods' errors in the energies were 11% in rev-vdW-DF2, 34% in vdW-DF2 and 55% in RPBE (4 cases). None of those adsorbates had V. Against the RPA on its own structures, on Cu, Ru, Mo and TiN, r²SCAN+rVV10 bound molecules more strongly by 0.42 eV on average (44%, in 38 cases), and atoms and radicals by 0.45 eV (12%, in 17). rev-vdW-DF2 did so by 21% and 13%. In 70 random cases, two searches that were at least as thorough as this one differed by over 0.05 eV in five (by up to 1.2 eV, or about 50%), and in a sixth only one of them found a minimum with the molecule whole. So a lower structure is missed in a few per cent or more. In 25 cases, 1.3 to 2 times the area moved the energy by 0.02 eV on average (1%), and 0.19 at most. On ten metallic faces two more held layers moved CO's and O's energies by 0.06 eV on average (2%), and by 0.13 at most.", "adsorption_energy_eV": {"r²SCAN+rVV10": -1.8, "rev-vdW-DF2": -1.34, "vdW-DF2": -1.04}, "agreement": "The 3 functionals agree on the sign. They span 0.76 eV, or 42% of r²SCAN+rVV10's value.", "log10_of_the_desorption_rate_per_s": {"about": "Only an estimate, which takes the binding energy for the barrier. Its prefactor of 1e16 per second is assumed, and could be off by two or three powers of ten. Each 0.1 eV of error in the energy is about another, and r²SCAN+rVV10 mostly binds too strongly, so the true rate is probably higher, and may lie outside the range. A reaction may come first.", "150 °C": {"r²SCAN+rVV10": -5, "range_over_the_functionals": [-5, 4]}, "300 °C": {"r²SCAN+rVV10": 0, "range_over_the_functionals": [0, 7]}}, "in_r²SCAN+rVV10": {"geometry": {"about": "A bond here is a distance within 0.4 Å of the sum of two covalent radii, or 0.3 Å with H.", "binding": "3 of its O are each bonded to 1 Cu of the surface.", "bonds_to_the_surface": {"adsorbate O (which had bonds to 1 C and 1 V) to surface Cu": {"ang": [2.2, 2.2, 2.21], "bond_index_ICOBI": [0.09, 0.09, 0.09]}}, "height_of_its_lowest_O_over_the_outermost_Cu_ang": 2.28, "its_most_changed_bonds_free_and_adsorbed_ang": {"C–O": [[1.427, 1.456], [1.427, 1.456], [1.427, 1.456]], "V–O": [[1.766, 1.787], [1.766, 1.786], [1.766, 1.785], [1.587, 1.582]]}, "largest_move_in_the_slab_but_for_H_ang": {"Cu": 0.1}, "shortest_distance_to_its_periodic_images_ang": 5.77}, "parts_of_the_energy_eV": {"straining_the_slab": 0.11, "straining_the_adsorbate": 0.07, "between_its_periodic_images_without_the_slab": -0.01, "joining_the_two_in_those_shapes": -1.97}, "rVV10's_term_within_the_whole_eV": -1.02, "bader_charges_e": {"net_on_the_adsorbate's_atoms": -0.15, "at_its_closest_bonds_before_and_after": {"adsorbate O (which had bonds to 1 C and 1 V)": [-1.09, -1.1], "surface Cu": [-0.03, 0.12]}}, "dipole_of_the_free_adsorbate_debye": 0.79, "work_function_clean_and_covered_eV": [4.94, 3.88], "d_band_centre_of_the_clean_site_from_the_fermi_level_eV": {"Cu": -2.6}, "structure": {"about": "In Å, from the slab's nearest atom, with z along the outward normal.", "cell_ang": [[13.081, 0.0, 0.0], [-6.541, 11.329, 0.0], [0.0, 0.0, 30.0]], "adsorbate": ["V 0.74 -1.30 2.82", "O 0.74 -1.30 4.40", "C 0.01 -4.58 3.70", "C -0.94 -3.72 2.89", "C -2.06 -3.09 3.69", "O -0.19 -2.69 2.20", "H 0.80 -4.98 3.06", "H 0.46 -4.00 4.51", "H -0.53 -5.42 4.14", "H -1.37 -4.33 2.08", "H -2.68 -2.47 3.04", "H -2.69 -3.88 4.12", "H -1.66 -2.48 4.51", "C 0.60 2.02 3.69", "C -0.51 1.37 2.89", "C -1.73 0.98 3.70", "O 0.00 0.20 2.19", "H 0.24 2.96 4.12", "H 0.92 1.37 4.50", "H 1.45 2.24 3.04", "H -0.82 2.05 2.08", "H -1.45 0.30 4.51", "H -2.47 0.50 3.06", "H -2.18 1.87 4.14", "C 3.68 -2.84 3.68", "C 3.68 -1.55 2.89", "C 3.95 -0.30 3.70", "O 2.41 -1.40 2.19", "H 4.67 -3.00 4.11", "H 3.45 -3.68 3.04", "H 2.96 -2.79 4.50", "H 4.42 -1.62 2.08", "H 4.95 -0.36 4.14", "H 3.91 0.58 3.06", "H 3.22 -0.20 4.51"], "nearest_atoms_of_the_slab": ["Cu 0.00 0.00 0.00", "Cu 2.23 -1.30 0.00", "Cu -0.01 -2.58 0.00", "Cu 4.41 -2.57 -0.13", "Cu 0.01 2.52 -0.13", "Cu -2.20 -3.83 -0.13", "Cu 0.02 -5.11 -0.13", "Cu -2.20 1.24 -0.13", "Cu 4.40 -0.01 -0.12", "Cu -2.17 -6.34 -0.10", "Cu 6.56 -1.29 -0.10", "Cu -2.17 3.75 -0.10", "Cu 2.21 -3.85 -0.11", "Cu 2.22 1.26 -0.11", "Cu -2.21 -1.29 -0.11", "Cu 4.38 -5.08 -0.09", "Cu 2.20 3.75 -0.08", "Cu -4.36 -2.56 -0.09", "Cu 2.20 -6.34 -0.08", "Cu -4.36 -0.03 -0.08", "Cu 4.38 2.49 -0.08", "Cu 6.56 -3.81 -0.09", "Cu 0.01 5.01 -0.09", "Cu -4.35 -5.08 -0.09"]}}, "as_the_other_functionals_relaxed_it": {"rev-vdW-DF2": {"lattice_longer_by_percent": 1.3, "bond_from_its_O_to_Cu_ang": 2.29}, "vdW-DF2": {"lattice_longer_by_percent": 5.4, "binding": "No atom of it is within bonding distance of the surface, and it has no ordinary hydrogen bond.", "distance_from_its_O_to_Cu_ang": 2.7}}, "orbital_levels_from_the_vacuum_eV": {"about": "An empty level within 1.2 eV of the vacuum is left out.", "r²SCAN+rVV10": {"free_adsorbate": {"highest_filled": -6.54, "lowest_empty": -2.48}}}, "runs_below": "They are those on the slab with its adsorbate, and any that ran out of memory. The references' had like inputs, and are left out with their warnings. The first steps were stopped after six on purpose, which the DFT code can call a failure.", "run_times": ["relaxations with a learned potential, and not DFT (143 atoms): 43 s on one shared H100.", "search for poses with the learned potential PET-MAD-S 1.6.0 and D3 (143 atoms): 1,526 s on 16 vCPUs (Intel Xeon).", "run in the DFT code that needed more memory, 9 runs: 248 to 476 s each on 8 vCPUs (AMD EPYC).", "r²SCAN+rVV10 first steps from several poses in the DFT code, 3 runs (143 atoms): 806 to 2,407 s each on 16 vCPUs (AMD EPYC).", "r²SCAN+rVV10 relaxation, 4 runs (143 atoms): 435 to 1,632 s each on 16 vCPUs (AMD EPYC, Intel Xeon).", "r²SCAN+rVV10 single point (143 atoms): 2,055 s on 32 vCPUs (AMD EPYC).", "r²SCAN+rVV10 single point (143 atoms): 900 s on 16 vCPUs (AMD EPYC).", "rev-vdW-DF2 relaxation (143 atoms): 363 s on 16 vCPUs (AMD EPYC).", "rev-vdW-DF2 single point (143 atoms): 147 s on 32 vCPUs (AMD EPYC).", "vdW-DF2 relaxation (143 atoms): 1,750 s on 16 vCPUs (AMD EPYC).", "vdW-DF2 single point (143 atoms): 107 s on 32 vCPUs (AMD EPYC)."]}